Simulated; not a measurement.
{"formula": "C8H5ClN2O2", "space_group": "P2_1/c", "property": "spin–orbit splittings at the band edges", "method": {"name": "r²SCAN with spin–orbit coupling", "program": "dft", "known_error": "In our tests on 11 semiconductors with no atom heavier than tellurium, r²SCAN's split-off energies were typically 5% under the measured ones (in Carrier and Wei, arXiv:cond-mat/0403409), while its gaps are usually too narrow, and its spin splittings have had only one test against measurement (Sakano et al., arXiv:1205.3005)."}, "notes": ["The bands, and so the gap, were made self-consistent with spin–orbit coupling, with no atom moved.", "The crystal has an inversion, which with time reversal keeps every level twofold, so no band's spins are split.", "Coordinates of k are in the reciprocal axes of the conventional cell.", "The remaining notes are on the crystal's structure and ground state.", "In a crystal of molecules, the gap in r²SCAN+rVV10 was typically 35 to 45% narrower than by G₀W₀ in our tests."], "values": {"r²SCAN_gap_without_the_coupling_eV": 2.22, "r²SCAN_gap_with_the_coupling_eV": 2.22, "valence_top_at": "zone-boundary point k = (0.5, 0, 0)", "conduction_bottom_at": "near k = (0.17, 0, 0.25)", "valence_spin_splitting_meV": 0, "valence_spin_splitting_coefficient_α_eV_Å": 0, "conduction_spin_splitting_meV": 0, "conduction_spin_splitting_coefficient_α_eV_Å": 0}, "structure": {"cell": {"a": 7.189, "b": 7.433, "c": 14.144, "beta": 93.24}, "sites": [["C", "4e", 0.0884, 0.2131, 0.4288], ["C", "4e", 0.1448, 0.1042, 0.8984], ["C", "4e", 0.2252, 0.1423, 0.0556], ["C", "4e", 0.2297, 0.0158, 0.9814], ["C", "4e", 0.2954, 0.1042, 0.1462], ["C", "4e", 0.305, 0.6542, 0.4979], ["C", "4e", 0.3703, 0.5668, 0.6627], ["C", "4e", 0.3742, 0.6914, 0.5897], ["H", "4e", 0.0906, 0.6326, 0.2281], ["H", "4e", 0.1024, 0.0932, 0.5631], ["H", "4e", 0.2875, 0.2004, 0.2034], ["H", "4e", 0.3085, 0.7535, 0.4422], ["H", "4e", 0.4246, 0.6039, 0.7328], ["O", "4e", 0.0058, 0.0955, 0.3805], ["O", "4e", 0.1447, 0.616, 0.294], ["N", "4e", 0.1019, 0.0564, 0.8123], ["N", "4e", 0.1396, 0.1998, 0.5221], ["Cl", "4e", 0.4696, 0.5974, 0.1145]], "relaxed_in": "r²SCAN+rVV10", "starting_structure": "a measured one from the Crystallography Open Database"}, "ground_state": {"method": "r²SCAN+rVV10", "program": "dft", "energy_above_hull_meV_per_atom": 342, "magnetic_order": "none"}, "notes_on_the_results": {"notes": ["Without the coupling, neither edge is a threefold level that lies clear of the other bands, so no split-off energy is given.", "The remaining notes are on the crystal's structure and ground state.", "Its volume ends 5% smaller than in the measured structure from which it began. The calculation leaves out thermal and zero-point expansion."]}, "run_times": {"this_property": ["r²SCAN single point, 2 runs (72 atoms): 11 s (18 k-points) and 30 s (48 k-points) on 16 vCPUs (Intel Xeon).", "r²SCAN single point with band energies, 2 runs (72 atoms, 18 k-points): 44 s (bands at 53 k-points) and 49 s (bands at 43 k-points) on 16 vCPUs (Intel Xeon).", "r²SCAN+SOC single point with band energies (72 atoms, 18 k-points, with a search for the band edges over many further k-points): 67 s on 16 vCPUs (Intel Xeon).", "Together these used 54 vCPU-minutes."]}}